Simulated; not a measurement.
{"formula": "KrF2", "space_group": "P4_2/mnm", "property": "effective masses", "method": {"name": "r²SCAN+rVV10 without spin–orbit coupling or phonons, as the bare bands' conductivity masses, averaged over each edge's carriers at 300 K", "program": "The DFT code and BoltzTraP2 26.3.1", "known_error": "We have no test on crystals of molecules, whose masses depend strongly on the functional, and whose real carriers often hop as small polarons."}, "notes": ["A carrier's mass is the harmonic mean over directions.", "The distance to the next band is the least at one k-point, among the states within 0.1 eV of the edge.", "Coordinates of k are in the reciprocal axes of the conventional cell.", "The remaining notes are on the crystal's structure and ground state.", "A real form can lie above another if it is made at high pressure or temperature. DFT can also misrank two forms, as r²SCAN puts rutile above anatase, and hcp Co above bcc.", "In a crystal of molecules, the gap in r²SCAN+rVV10 was typically 35 to 45% narrower than by G₀W₀ in our tests."], "structure": {"cell": {"a": 4.481, "c": 5.732}, "sites": [["Kr", "2a", 0, 0, 0], ["F", "4f", 0.2998, 0.2998, 0]], "relaxed_in": "r²SCAN+rVV10", "starting_structure": "a calculated one from the Materials Project"}, "values": {"electron_mass_mₑ": 1.2, "electron_masses_by_direction_mₑ": {"in the ab plane": 0.85, "along c": 12}, "electron_density_of_states_mass_mₑ": 8.3, "effective_density_of_conduction_states_at_300_K_per_cm3": 6e+20, "conduction_bottom_at": "near k = (0.26, 0.26, 0)", "distance_to_the_next_conduction_band_eV": 0.0, "hole_mass_mₑ": 2.2, "hole_masses_by_direction_mₑ": {"in the ab plane": 3.4, "along c": 1.3}, "hole_density_of_states_mass_mₑ": 2.4, "effective_density_of_valence_states_at_300_K_per_cm3": 9.4e+19, "valence_top_at": "Γ", "distance_to_the_next_valence_band_eV": 0.74}, "ground_state": {"method": "r²SCAN+rVV10", "program": "dft", "energy_above_hull_meV_per_atom": 19, "magnetic_order": "none"}, "notes_on_the_results": {"notes": ["The remaining notes are on the crystal's structure and ground state.", "The crystal lies 19 meV per atom above another structure of this formula, a measured one (COD 4319839) in space group I4/mmm."]}, "run_times": {"this_property": ["r²SCAN+rVV10 single point with band energies (6 atoms, 72 k-points, bands at 60 k-points): 7 s on 4 vCPUs (Intel Xeon).", "r²SCAN+rVV10 single point with band energies, 5 runs (6 atoms, 72 k-points): from 5 s (bands at 243 k-points) to 12 s (bands at 320 k-points) on 16 vCPUs (Intel Xeon), summing to 38 s.", "BoltzTraP2, band interpolation and Boltzmann transport (6 atoms, 4 bands, 783 irreducible k-points): 44 s on 4 vCPUs (Intel Xeon).", "Together these used 14 vCPU-minutes."]}}